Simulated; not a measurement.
{"subject": "Diffusion of one Sn adatom at a close-packed step of Pd(100)", "series": ["Adatoms at a close-packed step of Pd(100), in which the adatom changes", "Sn adatoms at a close-packed step of metals' fcc (100) faces, in which the substrate's metal changes"], "substrate": "The cell has Pd₈₀ and one adatom, in 10.96 × 12.56 Å at 84°, and is 23.5 Å high. It was cut from the fcc crystal (a = 3.875 Å in PBEsol), with close-packed rows along x, and its lowest 40 atoms are held. The slab is the vicinal (9 1 1) face, whose straight steps have no kinks and lie only four or five rows apart. The clean slab was relaxed in each semilocal method, also from one random shake, which found nothing lower by over 0.02 eV. No other reconstruction was tried, whatever the real face does.", "method": {"PBEsol": "Plane-wave PAW in the DFT code, with a cutoff of 420 eV (the middle of a smooth one), 3 × 3 k-points centred on Γ, Gaussian smearing of 0.15 eV extrapolated to zero, and a dipole correction. Sites and saddles were run without spin, unless a test of each found a lower magnetic state. Each site and saddle is converged to 0.03 eV/Å on DFT's own forces, and each saddle's DFT curvature along its path is negative or nearly zero, unless a doubt says otherwise. Forces had an SCF tolerance of 1e-6 eV an atom, which is looser than the default. Each energy had the default, and the program's search for lower electronic states. In a magnetic slab that search keeps the order of the slab's moments.", "r²SCAN+rVV10": "Converged in the same way at its own lattice constant (+0.4%), with a cutoff of 450 eV. Its points began at PBEsol's, and it had no search of its own for other sites or paths.", "RPBE": "Converged in the same way at its own lattice constant (+2.7%), with a cutoff of 420 eV. Its points began at PBEsol's, and it had no search of its own for other sites or paths.", "search": "The learned potential PET-MAD-S v1.6.0, corrected to this case's 26 PBEsol points, proposed the structures. From 20 unlike places it found 4 sites and traced 6 paths between sites, and 1 exchange with one surface atom, of which DFT followed the lowest if it came within about 0.6 eV of the hops. Every energy here is DFT's, but which sites a saddle joins, and the stability of each point in other directions, rest on that corrected potential.", "left_out": "The energies have no zero-point or thermal part, and no spin–orbit coupling. The cell is neutral, and the surface has no defects but those named."}, "known_errors": ["Against 5 measured barriers along steps, r²SCAN+rVV10's median error is 35% (0.27 eV), and against 10 measured Ehrlich–Schwoebel barriers it is 0.15 eV (120% of their mean size), with 0.68 eV the worst. PBEsol's are 39% and 136%, and RPBE's 30% and 98%. Always guessing the median measured value would err by 18% and 0.05 eV (44%), so both miss our marks. It was noticed afterwards that one measured descent probably counts from a trap at the step's brink. Counted so, r²SCAN+rVV10's median error falls to 0.10 eV (85%), which still misses. Real steps have kinks, at which descent can be easier. On flat faces, mostly of metals, r²SCAN+rVV10's barriers have a median error of 26% against 87 measurements, which misses our mark of 20%.", "Against 26 measured adsorption energies of metal atoms, nearly all on metals, r²SCAN+rVV10's median error is 26% (0.53 eV; always guessing the measured median gives 15%), and it binds too strongly in 21. That misses our mark of 10%.", "A harder search from other starts, begun on another potential, was made for 7 random cases of this sort (1 slower one had not ended, and may do worse). It changed none of 27 barriers by over 0.03 eV, and 1 more had a value in only one of the searches. Rearranged structures are only met by chance, and it met one over 0.1 eV below the usual search's lowest in none of those cases.", "In 4 random cases at steps, one more layer with a finer k-mesh and more vacuum changed barriers by a mean of 0.02 eV (4% of their mean size) and at most 0.05 eV, and adsorption energies by a mean of 0.01 eV (1% or less of their mean size) and at most 0.01 eV. It changed one case's Ehrlich–Schwoebel barriers by more, from +0.09 to -0.06 eV by a hop, and from -0.07 to -0.16 by exchange. Wider terraces weren't tried. "], "meanings": "An adsorption energy is from the clean slab and the free atom, and is negative where the atom binds. The terrace's hop runs along the step, between the first and second rows behind the edge's own. A barrier for descending counts from the lowest site at the brink, or from the terrace's if the brink has none. An Ehrlich–Schwoebel barrier is the descent's saddle less that of the terrace's hop. In an exchange the adatom takes the place of an atom of the edge, and pushes it out to the step's foot. Exchange on the terrace and along the foot isn't covered, though on some (100) faces it is the terrace's easier move.", "doubts": ["Some of these results are doubtful; see the notes after them."], "energies_eV": {"barrier for hopping on the terrace": {"PBEsol": 0.911, "r²SCAN+rVV10": 0.908, "RPBE": 0.789}, "barrier for hopping along the step's foot": {"PBEsol": 0.491, "r²SCAN+rVV10": 0.498, "RPBE": 0.429}, "barrier for descending by a hop": {"PBEsol": 1.159, "r²SCAN+rVV10": 1.187, "RPBE": 0.991}, "Ehrlich–Schwoebel barrier, by a hop": {"PBEsol": 0.354, "r²SCAN+rVV10": 0.408, "RPBE": 0.291}, "barrier for descending by exchange": {"PBEsol": 0.642, "r²SCAN+rVV10": 0.64, "RPBE": 0.517}, "Ehrlich–Schwoebel barrier, by exchange": {"PBEsol": -0.163, "r²SCAN+rVV10": -0.139, "RPBE": -0.183}, "energy at the step's foot, from the terrace": {"PBEsol": -0.427, "r²SCAN+rVV10": -0.391, "RPBE": -0.309}, "adsorption energy at the step's foot": {"PBEsol": -6.124, "r²SCAN+rVV10": -5.949, "RPBE": -4.908}}, "agreement_between_methods": ["The barrier for hopping along the step's foot spans 0.069 eV among these 3 methods, or 15% of their mean size.", "The adsorption energy at the step's foot spans 1.216 eV among these 3 methods, or 21% of their mean size.", "Of descent by a hop and descent by exchange, descent by exchange is lower in PBEsol, r²SCAN+rVV10 and RPBE.", "They agree on the sign of each energy that more than one of them gives."], "rates_per_second": {"about": "At 25, 100, 250 and 400 °C, for crossing one copy of that saddle from the site that its barrier counts from, by transition-state theory with no tunnelling or recrossing. Every method takes PBEsol's prefactors, which treat the adatom alone, on a held slab, as a quantum harmonic oscillator. The prefactors haven't been checked against measurements, and an error of 0.1 eV in a barrier changes a rate 49-fold at 25 °C and 5.6-fold at 400 °C.", "hopping on the terrace": {"prefactor": "3.0e12, 3.0e12, 3.0e12, 3.0e12 (from vibrations of 3.3, 3.3 and 4.2 THz at the site, and 3.1 and 4.9 THz across the saddle)", "PBEsol": "1.2e-3, 1.5e0, 5.0e3, 4.5e5", "r²SCAN+rVV10": "1.4e-3, 1.6e0, 5.4e3, 4.8e5", "RPBE": "1.4e-1, 6.6e1, 7.5e4, 3.7e6", "fastest_over_slowest": "1.2e2, 44, 15, 8.2"}, "hopping along the step's foot": {"prefactor": "3.1e12, 3.1e12, 3.1e12, 3.1e12 (from vibrations of 2.9, 3.7 and 4.0 THz at the site, and 3.1 and 4.6 THz across the saddle)", "PBEsol": "1.5e4, 7.2e5, 5.7e7, 6.5e8", "r²SCAN+rVV10": "1.2e4, 5.8e5, 4.9e7, 5.7e8", "RPBE": "1.7e5, 4.9e6, 2.3e8, 1.9e9", "fastest_over_slowest": "15, 8.5, 4.6, 3.3"}, "descending by a hop": {"prefactor": "2.9e12, 2.9e12, 2.9e12, 2.9e12 (from vibrations of 3.2, 3.2 and 4.2 THz at the site, and 3.1 and 5.0 THz across the saddle)", "PBEsol": "7.4e-8, 6.4e-4, 2.0e1, 6.0e3", "r²SCAN+rVV10": "2.5e-8, 2.7e-4, 1.1e1, 3.7e3", "RPBE": "5.1e-5, 1.2e-1, 8.1e2, 1.1e5", "fastest_over_slowest": "2.1e3, 4.4e2, 77, 29"}, "descending by exchange": {"prefactor": "3.0e12, 3.0e12, 3.0e12, 3.0e12 (assumed to be that for hopping on the terrace, so these rates may be tenfold off or more)", "PBEsol": "4.2e1, 6.4e3, 2.0e6, 4.7e7", "r²SCAN+rVV10": "4.6e1, 6.8e3, 2.1e6, 4.9e7", "RPBE": "5.5e3, 3.1e5, 3.1e7, 4.0e8", "fastest_over_slowest": "1.3e2, 49, 16, 8.6"}}, "sites_and_saddles_in_PBEsol": {"terrace site": {"nearest_neighbours_A": "4 Pd at 2.60", "distance_beyond_the_edge's_row_A": -4.04, "height_over_the_edge's_row_A": 1.8, "most_displaced_atom_of_the_slab": "Pd, by 0.09 Å", "adatom's_Bader_charge_e": 0.65, "adatom's_Hirshfeld_moment_muB": 0.0, "change_in_the_work_function_eV": -0.2, "atoms_around_the_adatom_A": "Sn 0.00 0.00 0.00; Pd -1.42 -1.15 -1.86; Pd 1.42 -1.14 -1.86; Pd -1.41 1.64 -1.45; Pd 1.42 1.64 -1.45; Pd 0.00 0.53 -3.55"}, "saddle on the terrace": {"energy_over_the_terrace_site_eV": 0.911, "nearest_neighbours_A": "2 Pd at 2.50", "distance_beyond_the_edge's_row_A": -4.03, "height_over_the_edge's_row_A": 2.11, "most_displaced_atom_of_the_slab": "Pd, by 0.08 Å", "adatom's_Bader_charge_e": 0.65, "adatom's_Hirshfeld_moment_muB": 0.0, "change_in_the_work_function_eV": -0.3, "adatom's_rough_share_of_the_motion_along_the_path": 0.94, "atoms_around_the_adatom_A": "Sn 0.00 0.00 0.00; Pd 0.00 -1.12 -2.24; Pd 0.00 1.72 -1.82; Pd -2.73 -1.04 -2.17; Pd 2.73 -1.05 -2.17; Pd 2.73 1.64 -1.78; Pd -2.73 1.64 -1.78; Pd -1.37 0.59 -3.89; Pd 1.38 0.59 -3.89"}, "site at the brink": {"energy_over_the_terrace_site_eV": 0.106, "nearest_neighbours_A": "2 Pd at 2.60, 2 Pd at 2.61", "distance_beyond_the_edge's_row_A": -1.31, "height_over_the_edge's_row_A": 1.78, "most_displaced_atom_of_the_slab": "Pd, by 0.10 Å", "adatom's_Bader_charge_e": 0.64, "adatom's_Hirshfeld_moment_muB": 0.0, "change_in_the_work_function_eV": -0.19, "atoms_around_the_adatom_A": "Sn 0.00 0.00 0.00; Pd -1.41 -1.15 -1.86; Pd 1.41 -1.14 -1.86; Pd -1.41 1.60 -1.50; Pd 1.41 1.60 -1.50; Pd 0.00 0.56 -3.57"}, "saddle of the descent by a hop": {"energy_over_the_terrace_site_eV": 1.265, "nearest_neighbours_A": "2 Pd at 2.49", "distance_beyond_the_edge's_row_A": 0.7, "height_over_the_edge's_row_A": 1.97, "most_displaced_atom_of_the_slab": "Pd, by 0.06 Å", "adatom's_Bader_charge_e": 0.64, "adatom's_Hirshfeld_moment_muB": 0.0, "change_in_the_work_function_eV": -0.39, "adatom's_rough_share_of_the_motion_along_the_path": 0.99, "atoms_around_the_adatom_A": "Sn 0.00 0.00 0.00; Pd -1.42 -0.37 -2.01; Pd 1.42 -0.37 -2.01; Pd 0.00 1.41 -3.53; Pd 1.37 -3.05 -2.40; Pd -1.37 -3.05 -2.40"}, "saddle of the descent by exchange": {"energy_over_the_terrace_site_eV": 0.748, "nearest_neighbours_A": "1 Pd at 2.48, 1 Pd at 2.49, 1 Pd at 2.55, 1 Pd at 2.76, 1 Pd at 2.90", "distance_beyond_the_edge's_row_A": -0.89, "height_over_the_edge's_row_A": 1.09, "most_displaced_atom_of_the_slab": "Pd, by 1.32 Å, with its neighbours 1 Sn at 2.49, 1 Pd at 2.55, 1 Pd at 2.66, 1 Pd at 2.77 Å", "adatom's_Bader_charge_e": 0.72, "adatom's_Hirshfeld_moment_muB": 0.0, "change_in_the_work_function_eV": -0.15, "adatom's_rough_share_of_the_motion_along_the_path": 0.47, "atoms_around_the_adatom_A": "Sn 0.00 0.00 0.00; Pd -0.96 -1.88 -1.29; Pd -1.02 2.24 -0.39; Pd 2.08 1.18 -0.87; Pd 1.88 -1.61 -1.21; Pd 0.51 0.06 -2.86; Pd -2.14 0.06 -2.89; Pd 0.56 2.79 -2.46; Pd -3.50 1.11 -0.91; Pd -3.62 -1.59 -1.29"}, "site at the step's foot": {"energy_over_the_terrace_site_eV": -0.427, "nearest_neighbours_A": "2 Pd at 2.63, 2 Pd at 2.65, 1 Pd at 2.70", "distance_beyond_the_edge's_row_A": 2.78, "height_over_the_edge's_row_A": -0.02, "most_displaced_atom_of_the_slab": "Pd, by 0.10 Å", "adatom's_Bader_charge_e": 0.68, "adatom's_Hirshfeld_moment_muB": 0.0, "change_in_the_work_function_eV": -0.12, "atoms_around_the_adatom_A": "Sn 0.00 0.00 0.00; Pd -1.43 -1.01 -1.97; Pd 1.43 -1.01 -1.96; Pd -1.40 1.70 -1.48; Pd 1.40 1.71 -1.47; Pd 0.00 -2.68 -0.34; Pd 0.00 0.62 -3.65; Pd -2.76 -2.76 -0.39; Pd 2.77 -2.77 -0.39"}, "saddle along the step's foot": {"energy_over_the_terrace_site_eV": 0.065, "nearest_neighbours_A": "1 Pd at 2.52, 1 Pd at 2.67, 1 Pd at 2.69, 1 Pd at 2.75", "distance_beyond_the_edge's_row_A": 2.42, "height_over_the_edge's_row_A": 0.35, "most_displaced_atom_of_the_slab": "Pd, by 0.23 Å", "adatom's_Bader_charge_e": 0.66, "adatom's_Hirshfeld_moment_muB": 0.0, "change_in_the_work_function_eV": -0.13, "adatom's_rough_share_of_the_motion_along_the_path": 0.89, "atoms_around_the_adatom_A": "Sn 0.00 0.00 0.00; Pd -0.10 -0.63 -2.44; Pd -0.09 2.04 -1.73; Pd 1.30 -2.27 -0.65; Pd -1.46 -2.24 -0.66; Pd 2.66 -0.55 -2.21; Pd -2.85 -0.55 -2.22; Pd 2.64 2.10 -1.84; Pd -2.83 2.10 -1.85"}}, "clean_surface": {"work_function_eV": {"PBEsol": 5.15, "r²SCAN+rVV10": 5.07, "RPBE": 4.82}, "largest_Hirshfeld_moment_of_an_atom_muB": {"PBEsol": 0.0, "r²SCAN+rVV10": 0.48, "RPBE": 0.33}}, "free_atom": {"moment_muB": {"PBEsol": 2.0, "r²SCAN+rVV10": 2.0, "RPBE": 2.0}, "has_fractional_occupations_in": ["PBEsol"]}, "notes_on_the_results": {"doubts": ["The clean slab is magnetic in r²SCAN+rVV10 (up to 0.48 μB on an atom) and RPBE (up to 0.33 μB on an atom), but not in PBEsol. That magnetism may be an error of the functional, which its values then carry."]}, "run_times": ["r²SCAN+rVV10 relaxation of a bulk metal in the DFT code (1 atoms): 9 s on 8 vCPUs (AMD EPYC).", "r²SCAN+rVV10 relaxation of a clean slab (80 atoms): 90 s on one H100.", "PBEsol relaxation of a bulk metal in the DFT code (1 atoms): 7 s on 8 vCPUs (AMD EPYC).", "PBEsol relaxation of a clean slab, 2 runs (80 atoms): 15 to 28 s each on one H100.", "search for sites and paths on the learned potential PET-MAD-S v1.6.0 (81 atoms): 364 s on 8 vCPUs (AMD EPYC).", "PBEsol single points that steer the search in the DFT code, 4 runs (81 atoms): 11 to 21 s each on one H100.", "search for sites and paths on the learned potential PET-MAD-S v1.6.0, corrected to the DFT points so far, 3 runs (81 atoms): 230 to 355 s each on 8 vCPUs (AMD EPYC, Intel Xeon).", "PBEsol points that settle a minimum, and its search for lower states, in the DFT code, 4 runs (81 atoms): 33 to 54 s each on one H100.", "PBEsol points that settle a saddle, and its search for lower states, in the DFT code, 4 runs (81 atoms): 34 to 71 s each on one H100.", "PBEsol single point of a clean slab, with the search for lower states, in the DFT code (80 atoms): 31 s on one H100.", "PBEsol states of a free atom in the DFT code (1 atoms): 70 s on 8 vCPUs (AMD EPYC).", "PBEsol single points for the adatom's vibrations in the DFT code, 6 runs (81 atoms): 20 to 30 s each on one H100.", "r²SCAN+rVV10 single point of a clean slab, with the search for lower states, in the DFT code (80 atoms): 29 s on one H100.", "r²SCAN+rVV10 states of a free atom in the DFT code (1 atoms): 148 s on 8 vCPUs (AMD EPYC).", "r²SCAN+rVV10 points that settle a minimum, and its search for lower states, in the DFT code, 3 runs (81 atoms): 41 to 54 s each on one H100.", "r²SCAN+rVV10 points that settle a saddle, and its search for lower states, in the DFT code, 4 runs (81 atoms): 44 to 75 s each on one H100.", "RPBE relaxation of a bulk metal in the DFT code (1 atoms): 12 s on 8 vCPUs (AMD EPYC).", "RPBE relaxation of a clean slab, 2 runs (80 atoms): 16 to 27 s each on one H100.", "RPBE single point of a clean slab, with the search for lower states, in the DFT code (80 atoms): 23 s on one H100.", "RPBE states of a free atom in the DFT code (1 atoms): 39 s on 8 vCPUs (AMD EPYC).", "RPBE points that settle a minimum, and its search for lower states, in the DFT code, 3 runs (81 atoms): 34 to 39 s each on one H100.", "RPBE points that settle a saddle, and its search for lower states, in the DFT code, 4 runs (81 atoms): 38 to 72 s each on one H100."]}